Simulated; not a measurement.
{"formula": "Au2InGa3", "space_group": "P-4m2", "property": "Bader charges", "method": {"name": "r²SCAN, with Bader's analysis of the density", "program": "our DFT code", "known_error": "In our tests on over 100 crystals, our DFT code's and VASP's mean charges of an element differed by 0.01 e in the median, and by about 0.3 e at most, in perchlorates, where our DFT code's match a calculation with all the electrons."}, "notes": ["Sites are numbered by element in the order of the structure's list, and are given only where an element's atoms differ by 0.05 e or more.", "A Bader charge is not an oxidation state: in a salt it's usually smaller, and in an alloy it also counts how the atoms share the space.", "Our own script averages the atoms' charges, and gives any maximum of the density on a bond between two like atoms of a non-metal or metalloid to those atoms.", "Electrons between the atoms, as in an electride, count as an atom's unless the density has a maximum there.", "The values leave out spin–orbit coupling."], "values": {"mean_charges_e": {"Au": -1.1, "In": 0.67, "Ga": 0.51}, "charges_of_unlike_sites_e": {"Ga1": 0.39, "Ga2": 0.59, "Ga3": 0.55}, "mean_basin_volumes_Å3": {"Au": 25.1, "In": 20.1, "Ga": 17.0}}, "structure": {"cell": {"a": 4.389, "c": 6.297}, "sites": [["Au", "2g", 0, 0.5, 0.2657], ["In", "1a", 0, 0, 0], ["Ga", "1b", 0.5, 0.5, 0], ["Ga", "1c", 0.5, 0.5, 0.5], ["Ga", "1d", 0, 0, 0.5]], "relaxed_in": "r²SCAN", "starting_structure": "a calculated one from the Open Quantum Materials Database"}, "ground_state": {"method": "r²SCAN", "program": "our DFT code", "energy_above_hull_meV_per_atom": 23, "magnetic_order": "none"}, "run_times": {"this_property": ["Our DFT code, r²SCAN single point with Bader charges (6 atoms, 720 k-points): 27 s on 4 vCPUs (AMD EPYC)."]}}